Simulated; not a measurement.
{"formula": "Mg2IrIn", "space_group": "P6_3/mmc", "property": "plasma frequency and Fermi velocity", "method": {"name": "r²SCAN", "program": "The DFT code and BoltzTraP2 26.3.1", "known_error": "In our tests on 28 metals, its plasma frequencies missed the measured ones by 13% in the median and were mostly too high, most of all in the magnets Fe and FeSn, at 1.7 and 2.6 times the measured."}, "notes": ["BoltzTraP2 interpolated the bands from 120 irreducible k-points. The sums over the Fermi surface are at 300 K, without spin–orbit coupling. The plasma frequency is Drude's, unscreened. All electrons are taken to have one mean free path λ, which isn't calculated. Correlations that make electrons heavier are left out."], "values": {"plasma_frequency_eV": 5.24, "rms_fermi_velocity_1e5_m_per_s": 6.73, "resistivity_times_mean_free_path_1e-16_ohm_m2": 13.0, "lowest_plasma_frequency_eV": 4.63, "highest_plasma_frequency_eV": 5.52, "resistivity_times_mean_free_path_along_best_axis_1e-16_ohm_m2": 12.6, "resistivity_times_mean_free_path_along_worst_axis_1e-16_ohm_m2": 13.9}, "structure": {"cell": {"a": 4.625, "c": 8.282}, "sites": [["Mg", "4f", "1/3", "2/3", 0.578], ["Ir", "2c", "1/3", "2/3", 0.25], ["In", "2b", 0, 0, 0.25]], "relaxed_in": "r²SCAN", "starting_structure": "a calculated one from the Open Quantum Materials Database"}, "ground_state": {"method": "r²SCAN", "program": "dft", "energy_above_hull_meV_per_atom": 0, "magnetic_order": "none"}, "notes_on_the_results": {"notes": ["The plasma frequency is 5.52 eV in the ab plane and 4.63 along c, with a root mean square of 5.24. On their own k-mesh, these sums have 0.44 states per eV and atom at the Fermi level.", "The resistivity times λ is 12.6 × 10⁻¹⁶ Ω m² in the ab plane and 13.9 along c, with a harmonic mean of 13.0."]}, "run_times": {"this_property": ["r²SCAN single point with band energies, 2 runs (8 atoms, 405 k-points): 11 s (bands at 56 k-points) and 13 s (bands at 120 k-points) on 4 vCPUs (AMD EPYC).", "r²SCAN single point with band energies (8 atoms, 405 k-points, bands at 320 k-points): 12 s on 16 vCPUs (AMD EPYC).", "BoltzTraP2, band interpolation and Boltzmann transport, 2 runs (8 atoms, 5 bands): 11 s (120 irreducible k-points) and 12 s (56 irreducible k-points) on 4 vCPUs (Intel Xeon).", "Together these used 6.3 vCPU-minutes."]}}